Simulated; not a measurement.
{"formula": "CaGeO3", "space_group": "C2/c", "property": "Bader charges", "method": {"name": "r²SCAN, with Bader's analysis of the density", "program": "our DFT code", "known_error": "In our tests on over 100 crystals, our DFT code's and VASP's mean charges of an element differed by 0.01 e in the median, and by about 0.3 e at most, in perchlorates, where our DFT code's match a calculation with all the electrons."}, "notes": ["A Bader charge is not an oxidation state: in a salt it's usually smaller, and in an alloy it also counts how the atoms share the space.", "Our own script averages the atoms' charges, and gives any maximum of the density on a bond between two like atoms of a non-metal or metalloid to those atoms.", "The remaining notes are on the crystal's structure and ground state.", "The gap in r²SCAN is typically 20 to 30% too narrow, by our tests."], "values": {"mean_charges_e": {"Ca": 1.62, "Ge": 2.44, "O": -1.36}, "mean_basin_volumes_Å3": {"Ca": 11.8, "Ge": 8.1, "O": 15.7}}, "structure": {"cell": {"a": 10.373, "b": 9.636, "c": 5.481, "beta": 102.03}, "sites": [["Ca", "4e", 0, 0.0959, 0.25], ["Ca", "4e", 0, 0.6958, 0.25], ["Ge", "8f", 0.2107, 0.4065, 0.2691], ["O", "8f", 0.1194, 0.0997, 0.6559], ["O", "8f", 0.1278, 0.2629, 0.139], ["O", "8f", 0.1493, 0.457, 0.5432]], "relaxed_in": "r²SCAN", "starting_structure": "a calculated one from the Alexandria database"}, "ground_state": {"method": "r²SCAN", "program": "our DFT code", "energy_above_hull_meV_per_atom": 14, "magnetic_order": "none"}, "notes_on_the_results": {"notes": ["The remaining notes are on the crystal's structure and ground state.", "The crystal lies 14 meV per atom above another structure of this formula, one from the Materials Project in space group I4_1/a."]}, "run_times": {"this_property": ["Our DFT code, r²SCAN single point with Bader charges (20 atoms, 144 k-points): 10 s on 16 vCPUs (AMD EPYC)."]}}